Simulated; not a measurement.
{"formula": "CaU2O7", "space_group": "R-3m", "property": "orbital make-up of the electronic states", "method": {"name": "r²SCAN, with Löwdin's projections of the states", "program": "our DFT code", "known_error": "In our tests on 61 crystals, our DFT code and VASP agreed within 0.05 eV on a centre and 1 point on a share nine times in ten, but another choice of orbitals often changes a share by 10 to 60% of itself, and typically moves a centre by 0.1 eV, or by 0.3 for an early metal's d and 0.7 for a metal's p."}, "notes": ["Our DFT code projects the states on free atoms' orbitals, made orthogonal by Löwdin's method, and our own script averages over energy, so counts and shares are approximate.", "A shell's centre is the mean energy of the middle 80% of its filled states, over all its element's atoms, and its marks are the means around their 10% and 90% points. Its count includes its share of the bonds, so a formally empty shell has one too.", "What a shell has below the lowest energy that is counted, as in the 2s bands of N, O and F, is left out, so its count can be short.", "Energies are from the valence-band top, and states are counted down to −12 eV. A shell may have gaps between its marks, so its centre is a mean and needn't be a level. Weight in a distant band can pull a mark far out, and the centre too.", "In reality the 5f states of U are much changed by spin–orbit coupling and by correlation, which are left out, so their figures are only a rough guide.", "The shares of the highest filled and the lowest empty state are means over any states that are degenerate with them. Those within 0.3 eV can differ, since a flatter band nearby can outweigh that state.", "The rest of the states lies in shells that aren't named, such as most elements' outer s, or in no orbital, as between the atoms. Most metals' empty p shells aren't projected on, so their neighbours' counts and shares take in part of that weight.", "The empty d shell of Ca is projected on for the shares, and not for the counts.", "The d shells of Ca and U are wide enough to take in part of the neighbours' states, so their weight in the filled states can be too high.", "The remaining notes are on the crystal's structure and ground state.", "Where empty 5f levels set the gap, that in r²SCAN can be far narrower than a hybrid functional's, and we haven't tested it against measurement.", "With spin–orbit coupling a gap in r²SCAN is usually too narrow, so it needn't be nearer the real one than the gap without."], "values": {"filled_shells": {"U 6d": {"electrons_per_atom": 1.5, "centre_eV": -3.47, "lower_mark_eV": -4.6, "upper_mark_eV": -1.4}, "U 5f": {"electrons_per_atom": 2.4, "centre_eV": -1.74, "lower_mark_eV": -3.4, "upper_mark_eV": -0.5}, "O 2p": {"electrons_per_atom": 4.6, "centre_eV": -2.08, "lower_mark_eV": -4.1, "upper_mark_eV": -0.5}}, "shares_within_0.3_eV_of_the_valence_band_top_percent": {"O 2p": 89, "U 5f": 7, "U 6d": 1, "the rest": 3}, "shares_within_0.3_eV_of_the_conduction_band_bottom_percent": {"U 5f": 95, "O 2p": 4, "U 6d": 1, "the rest": 1}, "shares_of_the_highest_filled_state_percent": {"O 2p": 93, "U 5f": 2, "the rest": 4}, "shares_of_the_lowest_empty_state_percent": {"U 5f": 100}}, "structure": {"cell": {"a": 3.829, "c": 30.154}, "sites": [["Ca", "3a", 0, 0, 0], ["U", "6c", 0, 0, 0.4319], ["O", "3b", 0, 0, 0.5], ["O", "6c", 0, 0, 0.0806], ["O", "6c", 0, 0, 0.2202], ["O", "6c", 0, 0, 0.3662]], "relaxed_in": "r²SCAN", "starting_structure": "a calculated one from the Alexandria database"}, "ground_state": {"method": "r²SCAN", "program": "our DFT code", "energy_above_hull_meV_per_atom": 33, "magnetic_order": "none"}, "run_times": {"this_property": ["Our DFT code, r²SCAN single point with density of states, 2 runs (10 atoms, 8×8×8 k-mesh, 17×17×17 k-mesh for the density of states): 25 to 26 s each on 16 vCPUs (Intel Xeon).", "Of these, the runs added for the analysis of the shells (methods run: r²SCAN) used 6.7 vCPU-minutes.", "Of these, the runs added for the analysis of the band edges (methods run: r²SCAN) used 6.9 vCPU-minutes.", "A calculation may also rest on runs that weren't added for it."]}}